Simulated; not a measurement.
{"formula": "Ti5Co4Ag", "space_group": "P4/mmm", "property": "magnetocrystalline anisotropy and orbital moments", "method": {"name": "r²SCAN with spin–orbit coupling, in the projected form, by second variation, summed by tetrahedra", "program": "dft", "known_error": "On 20 ferromagnetic metals in our tests, given their measured structures and orders, it had the measured easy direction for 16 and the anisotropy constant within a factor of two for 10, but another order can reverse its sign. r²SCAN has no unique form for spins that can tilt. On 60 random magnets with small cells, in the DFT code but with smearing, older PAW data and coarser k-meshes, the spin–orbit part in its multicollinear form, which we trust less, differed from the projected form's by a median of 21%, and had the other sign for 6. In the projected form, second variation came within 10% of self-consistent runs for 56 of the 58 of those that had both."}, "notes": ["The anisotropy is for 0 K, and includes the dipolar energy. We haven't tested the orbital moments against measurements.", "An element's sites are numbered as they come in the structure.", "The remaining notes are on the crystal's structure and ground state.", "r²SCAN puts the magnetic metals Cr, Fe and Co too low in energy beside many of their compounds, so one that has been made can seem unstable, most of all where that element is among its competing phases.", "r²SCAN can give a metal moments that are too large, or that the real one lacks, and can choose the wrong order."], "caution": "Some of these results are doubtful; see the notes after them.", "structure": {"cell": {"a": 2.964, "c": 16.07}, "sites": [["Ti", "1a", 0, 0, 0], ["Ti", "2g", 0, 0, 0.1874], ["Ti", "2g", 0, 0, 0.3748], ["Co", "2h", 0.5, 0.5, 0.0933], ["Co", "2h", 0.5, 0.5, 0.2784], ["Ag", "1d", 0.5, 0.5, 0.5]], "relaxed_in": "r²SCAN", "starting_structure": "a calculated one from the Alexandria database"}, "values": {"anisotropy_constant_MJ_per_m3": 0.0086, "anisotropy_energy_meV_per_magnetic_atom": 0.0019, "easy_axis": "c", "direction_is_clear_of_the_k_point_error": false, "spin_magnetisation_T": 0.39, "orbital_moments_μB": {"spins along c": {"Ti1": -0.012, "Ti2": -0.012, "Co1": 0.042, "Co2": 0.042, "Ag": 0.002}, "spins along a": {"Ti1": -0.011, "Ti2": -0.011, "Co1": 0.042, "Co2": 0.042, "Ag": -0.004}}}, "ground_state": {"method": "r²SCAN", "program": "dft", "energy_above_hull_meV_per_atom": 45, "magnetic_order": "ferromagnetic"}, "notes_on_the_results": {"notes": ["Spin–orbit coupling is added to the collinear state by second variation. In r²SCAN the spin moments within atomic spheres are Ti1 −0.27, Ti2 −0.29, Ti3 0.32, Co1 1.38, Co2 1.40, Ag 0.04 μB. The magnetic atoms are taken to be those of Co1 and Co2.", "The easy axis comes out as c. Spins at right angles to it, along a, cost 0.0019 meV per magnetic atom more, so K = 0.0086 MJ/m³, to within about 0.0078 from the k-points and how they are summed. K is too near its error, so which direction is easier isn't settled.", "In meV per magnetic atom, the energy along a less that along c is made of +0.0075 from spin–orbit coupling in second variation with smearing, −0.0029 from removing the smearing and −0.0027 from the dipolar fields between the atoms (without a sample's shape). Half the change in each element's spin–orbit energy is Ti +0.0061, Co +0.0071, Ag −0.0060. That splits what two elements cause together equally between them, and would add up to the first part if second order were exact.", "Orbital moments are means over a site's atoms, projected on orthogonalised (Löwdin) atomic orbitals, in second variation, and positive where parallel to the atom's spin.", "The anisotropy field 2|K|/M would be 0.055 T and the hardness 0.27, but no field, magnetic hardness or energy product is given as a value, since K's sign isn't settled.", "The dipolar part is summed over the spin density of the run without spin–orbit coupling. It leaves out each atom's field on itself, taking an atom to be all the points that lie nearest to it. With touching spheres as the atoms, it would be −0.0028 meV per magnetic atom, in place of −0.0027.", "In its projected form, r²SCAN sees the spin density only along the direction that is being tested, so a tilt of the spins away from that direction has no exchange field.", "The finest k-mesh has 4,056 points. The directions' energies are summed on it by tetrahedra, which have no smearing but converge more slowly with the k-mesh. The density, the spin and orbital moments and the elements' shares have a Gaussian smearing of 0.1 eV. The PAW data and the cutoff, of 561 eV, are the defaults of the DFT code."]}, "run_times": {"this_property": ["r²SCAN single point (10 atoms, 507 k-points, spin-polarised): 54 s on 4 vCPUs (Intel Xeon).", "NumPy and SciPy, dipolar sum over the spin density: 8 s on 4 vCPUs (Intel Xeon).", "r²SCAN single point with force-theorem magnetic anisotropy, continued from the converged state (10 atoms, 507 k-points, 4,056-point k-mesh for the non-self-consistent bands, spin-polarised): 10 min on 4 vCPUs (Intel Xeon).", "Together these used 45 vCPU-minutes."]}}